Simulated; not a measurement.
{"material": "P4/mmm MnPt(001) on Pm-3m SmRh(100)", "family": "joints between two conductors", "design": {"substrate": "SmRh", "film": "MnPt", "fit": 1}, "method": "One abrupt interface between two stoichiometric slabs in vacuum, at 0 K, with the film strained to the substrate. Indices are on the axes of each space group's standard setting. Each crystal was relaxed beforehand in r²SCAN+rVV10 in VASP. The learned potential PET-MAD ranked its faces and endings, and with D3 chose the arrangement, and but for magnetic metals and some other magnets set the film's thinning and inner displacements and each slab's far face, which DFT holds as they are. r²SCAN+rVV10 in our DFT code (PAW, 480 eV, dipole correction) relaxed up to 6 Å on each side of the interface, and the same atoms of each slab alone, for up to three pairs of endings. The values are those of the pair with the highest work of separation less the cost of its two cuts, which is the potential's less what the bare slabs gain in DFT.", "check_against_measurements": {"summary": "The works were compared with published values for 30 pairs. The 6 pairs of solid elements, whose values rest on estimated surface energies, were 0.27 J/m² off (root mean square), but the 24 of a metal on a carbide, nitride or boride, mostly measured as liquid drops and then raised by 28% (the median by which the solid metals' calculated surface energies exceed their liquids' measured surface tensions), were 1.3 J/m² too high on average, and their differences hardly beat predicting none (1.15 against 1.26 J/m²). The work functions of 41 faces, nearly all of elements, were 0.31 eV off, and 0.11 eV too low on average. Works between other compounds, and the distance, are unchecked. About a fifth of the library was added after this comparison: most of its magnets, ordered alloys and semimetals, every crystal of over 24 atoms, and those with Pr, Nd or a noble gas.", "properties": {"work of separation": {"bar": "missed, with an error in a change of 1.18 J/m², against a bar of 0.45 and 1.44 for predicting no change", "least_change_taken_as_resolved": "1.45 J/m²"}, "contact potential": {"bar": "missed, with an error in a change of 0.41 eV, against a bar of 0.30 and 0.82 for predicting no change", "least_change_taken_as_resolved": "0.45 eV"}}}, "known_limit": "Where our DFT code holds a lanthanide's 4f shell in the core, it uses pslibrary's PAW files with an added f projector. That projector was set by agreement with VASP, so a repeat in VASP isn't wholly independent.", "warnings": ["r²SCAN often makes a magnetic metal's moments too large, as it may MnPt's.", "The 4f electrons of Sm are held in the core, as for a trivalent atom, by pslibrary's PAW files with an added f projector that was set by agreement with VASP.", "Nothing tests how far the two crystals would react in time, or whether this interface could be grown. Other faces, endings or oxygen contents can give very different values."], "caution": "Some of these results are doubtful; see the notes after them.", "substrate": {"formula": "SmRh", "space_group": "Pm-3m", "lattice_lengths_A": [3.468, 3.468, 3.468], "face": "(100)", "cells_in_the_ending": 1, "outer_planes_before_relaxing": "Rh, Sm at 1.7 Å", "on_the_relaxed_bare_face": "each element's outermost atom lies at a depth of 0.0 Å for Rh and 1.2 Å for Sm", "bare_work_function_eV": 4.14}, "film": {"formula": "MnPt", "space_group": "P4/mmm", "lattice_lengths_A": [2.826, 2.826, 3.649], "face": "(001)", "cells_in_the_ending": 1, "outer_planes_before_relaxing": "Mn₂, Pt₂ at 1.8 Å", "on_the_relaxed_bare_face": "each element's outermost atom lies at a depth of 0.0 Å for Mn and 1.9 Å for Pt", "note": "The lattice lengths are the unstrained crystal's, and the bare levels the strained film's.", "bare_work_function_eV": 4.74}, "fit": "4 cells of MnPt(001) on 5 of SmRh(100), with [1-10] along [012], in 60.1 Å² and 104 atoms; the film is strained by −3.0% and −3.0% in the plane and +3.3% along its normal", "values": {"work_of_separation_J_per_m2": 3.79, "shortest_distance_across_A": 2.41, "contact_potential_eV": 0.6}, "standard_errors": {}, "definitions": {"work_of_separation_J_per_m2": "The energy to part the interface into two relaxed slabs, with the film still strained.", "shortest_distance_across_A": "The shortest distance between an atom of the substrate and one of the film.", "contact_potential_eV": "The film's work function less the substrate's, on the bare faces that join."}, "search": ["the learned potential PET-MAD, with D3's dispersion, relaxed 32 placings of 4 pairs of endings, and has a work of separation of 5.28 J/m² for this one", "SmRh ends, before relaxing and in one cell of its face, in Rh, Sm at 1.7 Å", "MnPt ends, before relaxing and in one cell of its face, in Mn₂, Pt₂ at 1.8 Å", "the potential has no spin, and was given Y in place of Sm and V in place of Mn", "in the search, magnetic MnPt kept its bulk's structure throughout"], "other_endings": [], "bonding": "shortest distance across 2.41 Å (Mn–Rh, the film's atom first); contacts within 1.17 times their covalent radii and 0.7 Å of both atoms' shortest: Mn–Rh 33.3 per nm² at 2.41–3.02 Å", "magnetism": ["bulk MnPt is antiferromagnetic, with 4.0 µB on Mn, which came lowest from 6 collinear starts in VASP's r²SCAN before it was relaxed, by 72 meV for each magnetic atom; longer and non-collinear orders weren't tried, and the real crystal's may differ", "in our DFT code's spheres, which differ from VASP's, its magnetic atoms nearest the interface have 3.8 to 4.0 µB on Mn, against 4.2 µB on Mn at the bare face; inside the slab they have 4.0 µB on Mn", "MnPt's cells are counted as magnetic ones, and its slab's moments needn't cancel", "with spins started as in the bulk, the joined cell has −2.4 µB, and its parts 0.0"], "moments_of_the_structures_atoms_bohr_magnetons": [-0.08, -0.04, -0.0, -0.07, -0.0, 0.0, 0.0, 0.02, -0.08, -0.04, -0.0, -0.05, 0.01, 0.05, 0.0, -0.0, -0.08, -0.04, -0.0, -0.07, -0.0, 0.0, -0.0, -0.01, -0.08, -0.04, 0.0, -0.05, -0.0, 0.02, 0.01, -0.02, -0.08, -0.05, -0.0, -0.08, -0.0, -0.05, 0.01, 0.01, 0.0, 0.0, 3.97, -3.97, 0.0, 0.0, 3.95, -3.95, 0.0, 0.0, 3.94, -3.94, 0.01, -0.01, 3.84, -3.81, 0.0, 0.0, 3.97, -3.97, 0.0, 0.0, 3.95, -3.95, 0.0, 0.0, 3.94, -3.93, -0.0, 0.03, 3.85, -3.85, 0.0, 0.0, 3.97, -3.97, -0.0, 0.0, 3.95, -3.95, 0.0, 0.0, 3.94, -3.93, 0.02, 0.0, 3.79, -3.86, 0.0, 0.0, 3.97, -3.97, -0.0, 0.0, 3.95, -3.95, 0.0, 0.0, 3.94, -3.92, 0.02, 0.02, 3.92, -4.01], "structure": {"cell_A": [[3.468, 6.936, 0.0], [-6.936, 3.468, 0.0], [0.0, 0.0, 40.32]], "symbols": "Sm Rh Sm Rh Sm Rh Sm Rh Sm Rh Sm Rh Sm Rh Sm Rh Sm Rh Sm Rh Sm Rh Sm Rh Sm Rh Sm Rh Sm Rh Sm Rh Sm Rh Sm Rh Sm Rh Sm Rh Pt Pt Mn Mn Pt Pt Mn Mn Pt Pt Mn Mn Pt Pt Mn Mn Pt Pt Mn Mn Pt Pt Mn Mn Pt Pt Mn Mn Pt Pt Mn Mn Pt Pt Mn Mn Pt Pt Mn Mn Pt Pt Mn Mn Pt Pt Mn Mn Pt Pt Mn Mn Pt Pt Mn Mn Pt Pt Mn Mn Pt Pt Mn Mn", "substrate_atoms": 40, "positions_from_the_learned_potential_A": [[-3.47, 3.47, 6.89], [-1.74, 5.2, 8.41], [-3.46, 3.47, 10.19], [-1.73, 5.2, 11.81], [-3.47, 3.47, 13.55], [-1.73, 5.22, 15.27], [-3.46, 3.42, 17.17], [-1.96, 5.83, 18.55], [-3.47, 6.94, 6.89], [-1.74, 8.67, 8.41], [-3.46, 6.94, 10.19], [-1.73, 8.67, 11.81], [-3.47, 6.94, 13.55], [-1.62, 8.64, 15.21], [-3.54, 6.95, 16.66], [-2.38, 8.82, 18.46], [-6.93, 3.47, 6.89], [-5.2, 5.2, 8.41], [-6.93, 3.47, 10.19], [-5.2, 5.2, 11.81], [0.0, 0.0, 13.55], [-5.18, 5.21, 15.16], [-3.4, 10.36, 16.53], [-4.94, 5.33, 18.48], [0.0, 3.47, 6.89], [1.73, 5.2, 8.41], [0.0, 3.47, 10.19], [1.73, 5.2, 11.81], [0.0, 3.47, 13.55], [1.59, 5.19, 15.2], [-0.16, 3.5, 17.0], [1.65, 4.87, 18.47], [0.0, 6.94, 6.89], [-1.74, 1.73, 8.41], [0.0, 6.94, 10.19], [-1.73, 1.73, 11.81], [0.0, 6.94, 13.55], [-1.77, 1.77, 15.22], [0.12, 7.03, 17.16], [-0.74, 1.15, 18.63], [0.53, 7.13, 33.43], [-3.81, 2.8, 33.43], [-1.21, 8.0, 31.54], [-2.08, 1.93, 31.54], [0.53, 7.13, 29.66], [-3.81, 2.8, 29.66], [-1.21, 8.0, 27.78], [-2.08, 1.93, 27.78], [0.53, 7.13, 25.89], [-3.81, 2.8, 25.89], [-1.21, 8.0, 24.01], [-2.08, 1.93, 24.01], [0.53, 7.13, 22.12], [-3.81, 2.8, 22.12], [-1.21, 8.0, 20.24], [-2.08, 1.93, 20.24], [-1.21, 3.67, 33.43], [-2.08, 6.27, 33.43], [-2.94, 4.53, 31.54], [-0.34, 5.4, 31.54], [-1.21, 3.67, 29.66], [-2.08, 6.27, 29.66], [-2.94, 4.53, 27.78], [-0.34, 5.4, 27.78], [-1.21, 3.67, 25.89], [-2.08, 6.27, 25.89], [-2.94, 4.53, 24.01], [-0.34, 5.4, 24.01], [-1.21, 3.67, 22.12], [-2.08, 6.27, 22.12], [-2.94, 4.53, 20.24], [-0.34, 5.4, 20.24], [-2.94, 8.87, 33.43], [-0.34, 1.07, 33.43], [2.26, 6.27, 31.54], [-5.54, 3.67, 31.54], [-2.94, 8.87, 29.66], [-0.34, 1.07, 29.66], [2.26, 6.27, 27.78], [-5.54, 3.67, 27.78], [-2.94, 8.87, 25.89], [-0.34, 1.07, 25.89], [2.26, 6.27, 24.01], [-5.54, 3.67, 24.01], [-2.94, 8.87, 22.12], [-0.34, 1.07, 22.12], [2.26, 6.27, 20.24], [-5.54, 3.67, 20.24], [-4.68, 5.4, 33.43], [1.39, 4.53, 33.43], [0.53, 2.8, 31.54], [-3.81, 7.13, 31.54], [-4.68, 5.4, 29.66], [1.39, 4.53, 29.66], [0.53, 2.8, 27.78], [-3.81, 7.13, 27.78], [-4.68, 5.4, 25.89], [1.39, 4.53, 25.89], [0.53, 2.8, 24.01], [-3.81, 7.13, 24.01], [-4.68, 5.4, 22.12], [1.39, 4.53, 22.12], [0.53, 2.8, 20.24], [-3.81, 7.13, 20.24]], "relaxed_positions_A": [[-3.47, 3.47, 6.89], [-1.74, 5.2, 8.41], [-3.46, 3.47, 10.19], [-1.73, 5.2, 11.81], [-3.47, 3.47, 13.55], [-1.73, 5.21, 15.28], [-3.52, 3.43, 17.24], [-1.9, 5.76, 18.49], [-3.47, 6.94, 6.89], [-1.74, 8.67, 8.41], [-3.46, 6.94, 10.19], [-1.73, 8.67, 11.81], [-3.47, 6.94, 13.55], [-1.61, 8.65, 15.22], [-3.53, 7.0, 16.75], [-2.49, 8.85, 18.53], [-6.93, 3.47, 6.89], [-5.2, 5.2, 8.41], [-6.93, 3.47, 10.19], [-5.2, 5.2, 11.81], [0.0, 0.0, 13.55], [-5.15, 5.23, 15.19], [-3.47, 10.41, 16.58], [-4.88, 5.34, 18.5], [0.0, 3.47, 6.89], [1.73, 5.2, 8.41], [0.0, 3.47, 10.19], [1.73, 5.2, 11.81], [0.0, 3.47, 13.55], [1.54, 5.18, 15.23], [-0.21, 3.45, 17.12], [1.57, 4.96, 18.42], [0.0, 6.94, 6.89], [-1.74, 1.73, 8.41], [0.0, 6.94, 10.19], [-1.73, 1.73, 11.81], [0.0, 6.94, 13.55], [-1.84, 1.83, 15.21], [0.11, 7.08, 17.23], [-0.58, 1.08, 18.8], [0.54, 7.12, 33.51], [-3.8, 2.79, 33.51], [-1.2, 7.99, 31.63], [-2.06, 1.92, 31.63], [0.54, 7.12, 29.75], [-3.8, 2.79, 29.75], [-1.2, 7.99, 27.86], [-2.06, 1.92, 27.86], [0.54, 7.12, 25.98], [-3.8, 2.79, 25.98], [-1.2, 7.99, 24.11], [-2.06, 1.92, 24.11], [0.54, 7.12, 22.24], [-3.81, 2.79, 22.24], [-1.12, 7.9, 20.34], [-2.18, 1.99, 20.35], [-1.2, 3.65, 33.51], [-2.06, 6.26, 33.51], [-2.93, 4.52, 31.63], [-0.33, 5.39, 31.63], [-1.2, 3.65, 29.75], [-2.06, 6.26, 29.75], [-2.93, 4.52, 27.86], [-0.33, 5.39, 27.86], [-1.2, 3.65, 25.98], [-2.06, 6.26, 25.98], [-2.93, 4.52, 24.1], [-0.33, 5.39, 24.1], [-1.2, 3.65, 22.22], [-2.06, 6.25, 22.21], [-2.97, 4.51, 20.36], [-0.26, 5.36, 20.34], [-2.93, 8.86, 33.51], [-0.33, 1.05, 33.51], [2.27, 6.26, 31.63], [-5.53, 3.65, 31.63], [-2.93, 8.86, 29.75], [-0.33, 1.05, 29.75], [2.27, 6.26, 27.86], [-5.53, 3.65, 27.86], [-2.93, 8.86, 25.98], [-0.33, 1.05, 25.98], [2.28, 6.26, 24.1], [-5.54, 3.66, 24.1], [-2.92, 8.84, 22.22], [-0.33, 1.07, 22.21], [2.29, 6.23, 20.43], [-5.5, 3.64, 20.34], [-4.66, 5.39, 33.51], [1.41, 4.52, 33.51], [0.54, 2.79, 31.63], [-3.8, 7.12, 31.63], [-4.66, 5.39, 29.75], [1.41, 4.52, 29.75], [0.54, 2.79, 27.86], [-3.8, 7.12, 27.86], [-4.66, 5.39, 25.98], [1.41, 4.52, 25.98], [0.54, 2.79, 24.1], [-3.79, 7.12, 24.1], [-4.66, 5.4, 22.22], [1.42, 4.51, 22.24], [0.54, 2.86, 20.33], [-3.75, 7.11, 20.22]], "largest_force_eV_per_A": 0.083}, "notes_on_the_results": {"warnings": ["The joined cell has rearranged, moving an atom of Rh in SmRh by 1.3 Å, and another search could end elsewhere."]}, "run_times": ["structure search with the learned potential PET-MAD and D3 (104 atoms): 255 s on 16 vCPUs (AMD EPYC).", "r²SCAN+rVV10 relaxation of a slab in our DFT code, 2 runs (104 atoms): 2,795 to 6,808 s each on 16 vCPUs (AMD EPYC, Intel Xeon).", "r²SCAN+rVV10 single point of a slab in our DFT code (104 atoms): 523 s on 60 vCPUs (AMD EPYC).", "r²SCAN+rVV10 relaxation of a slab in our DFT code, 2 runs (40 to 64 atoms): 29 to 79 s each on 16 vCPUs (AMD EPYC).", "r²SCAN+rVV10 single point of a slab in our DFT code, 2 runs (40 to 64 atoms): 24 to 77 s each on 16 vCPUs (AMD EPYC)."]}